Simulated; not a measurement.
{"formula": "Ba2MoF8", "space_group": "C2/m", "property": "electric field gradients and quadrupole couplings", "method": {"name": "r²SCAN+U (U = 2.7 eV on Mo)", "program": "dft", "known_error": "In our tests on 74 crystals, none a known magnet or with a U, 83 quadrupole couplings lay typically 10% from the measured ones, but small ones can be far off, and in four salts with nearly degenerate d orbitals Fe's Mössbauer splittings were mostly 1.6 to 3 times too large."}, "notes": ["The gradients are for atoms at rest. Vzz is the tensor's principal value of largest size. A coupling is the size of eQVzz/h, for the isotope's tabulated quadrupole moment Q (Stone, IAEA, INDC(NDS)-0833, 2021). A site's number counts its element's sites in the structure's order.", "The gradients are those of the magnetic state, whose order, uneven filling of the orbitals or slight distortion can give a site a gradient or an asymmetry that the structure's symmetry forbids. Where it makes a site's atoms differ, the largest is given. An NQR line leaves out the hyperfine field of that order, which would split it.", "The remaining notes are on the crystal's structure and ground state.", "The gap in r²SCAN+U may be too narrow, but a U on Mo or W can also open a gap in a crystal that is really a metal.", "r²SCAN+U can choose the wrong magnetic order, or give one to a crystal that really has none."], "caution": "Some of these results are doubtful; see the notes after them.", "values": {"sites": {"Ba": {"Vzz_1e21_V_per_m2": 11.3, "asymmetry": 0.06, "Vzz_axis": "along b", "isotope": "137Ba", "quadrupole_coupling_size_MHz": 64.8, "highest_NQR_line_MHz": 32.4}, "Mo": {"Vzz_1e21_V_per_m2": -13.5, "asymmetry": 0.81, "isotope": "95Mo", "quadrupole_coupling_size_MHz": 7.18, "highest_NQR_line_MHz": 1.96}, "F1": {"Vzz_1e21_V_per_m2": 7.41, "asymmetry": 0.81}, "F2": {"Vzz_1e21_V_per_m2": 0.52, "asymmetry": 0.35}, "F3": {"Vzz_1e21_V_per_m2": 8.57, "asymmetry": 0.12}}}, "structure": {"cell": {"a": 10.755, "b": 7.99, "c": 4.962, "beta": 109.28}, "sites": [["Ba", "4i", 0.3367, 0, 0.6404], ["Mo", "2a", 0, 0, 0], ["F", "4i", 0.1107, 0, 0.7652], ["F", "4i", 0.4107, 0, 0.1924], ["F", "8j", 0.1224, 0.168, 0.2492]], "relaxed_in": "r²SCAN+U (U = 2.7 eV on Mo)", "starting_structure": "a calculated one from the Alexandria database"}, "ground_state": {"method": "r²SCAN+U", "program": "dft", "energy_above_hull_meV_per_atom": 34, "magnetic_order": "ferromagnetic", "kind_of_order_is_decided_in_this_method": false}, "notes_on_the_results": {"notes": ["Where the asymmetry is near 1, Vzz's sign and axis say little.", "The remaining notes are on the crystal's structure and ground state.", "The magnetic order is undecided, since the lowest states are too close to rank with confidence.", "The gap depends on the order: in r²SCAN+U and on the same k-points, another state, with opposed spins and no net moment, has a gap that is 0.09 eV wider.", "The electrons with a U may settle in several states, and this is the lowest that a search found in this cell."]}, "run_times": {"this_property": ["r²SCAN+U single point with electric field gradients (11 atoms, 200 k-points, spin-polarised): 18 s on 16 vCPUs (AMD EPYC)."]}}